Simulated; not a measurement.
{"property": "capture of carriers at a defect's level", "host": "monoclinic HfO₂", "formula": "HfO2", "space_group": "P2_1/c", "defect": "Nb on a site of Hf next to an interstitial N", "symbol": "Nb_Hf–N_i", "level": "(-2/-3)", "method": "Every value is calculated by DFT, and not measured, in our plane-wave PAW DFT code. Each is under its method's name: the screened hybrid HSE06; DD-r²SCAN, which is r²SCAN with a share of 1/ε∞ = 0.22 of unscreened exact exchange; the middle-range hybrid HISS; or plain r²SCAN, whose gap is too narrow. The cell has 144 sites, on r²SCAN's lattice, with one mean-value k-point and smooth cutoffs centred on 510 eV (HSE06 and HISS) and 540 eV (DD-r²SCAN and r²SCAN). Each charge's start came from a search of many sites, shapes and spins in r²SCAN and HSE06, on an earlier build. HSE06 relaxed those starts. To find two states that a downhill path joins, one charge's structure is then given the other charge and relaxed. Each method relaxed both states at those spins, and followed each along the line through the minima, with closed shells kept unpolarised. Lower electronic states were searched for at both minima's structures, and not at the other points. The points take a looser SCF tolerance than the default, which moved a test's energy by under 0.2 meV. Where the carrier leaves its orbital on the defect, the difference of the two curves is extended as a straight line. Levels have Kumagai and Oba's correction (Phys. Rev. B 89, 195205), and count from that method's own band edges. The ions beyond the cell are added, as a second vibration that a point charge displaces, to the relaxation energies, Huang–Rhys factors, light, barriers and cross-sections. Cross-sections follow Alkauskas, Yan and Van de Walle (Phys. Rev. B 90, 075202), on each method's anharmonic curves. All take HSE06's electron–phonon coupling with the bands within 26 meV of the edge, uncorrected for the cell's charge, and a point charge's Sommerfeld factor at HSE06's harmonic mean mass. That analysis is by our own code. There is no spin–orbit coupling, dispersion term, vibrational entropy or narrowing of the gap by vibrations.", "lab_check": {"result": "This kind missed most of the marks that were set before it was compared with measurements. Only its levels passed. The figures are HSE06's, mostly for Si, Ge and GaN, and no gate oxide or silicon nitride was checked.", "levels": "Passed in HSE06 and DD-r²SCAN, and missed in the other two. 55 of 57 were found, and missed by 0.13 eV on average (10% of the gap), and by up to 0.67. DD-r²SCAN's missed by 0.13, HISS's by 0.18 and r²SCAN's by 0.28. Differences within a host missed by 0.14 eV, which is 90% of their mean size, though those over 0.2 eV had the right sign in 93% of pairs. The only three in oxides (Ga₂O₃ and ZnO) were all about 0.4 eV too shallow (34 to 71% of their depth). HSE06's gaps of GaN and AlN are 8% too narrow, and the other hybrids' 5 to 16% too wide. Oxides' gaps may be further off.", "relaxation_energies": "Missed. 20 were too large by 0.17 eV on average (53% of the measured mean), as an offset and not a factor, and the other hybrids' were larger still. In GaN about 0.07 eV of that comes from how the measured ones are defined. Changes within a host were good to 28%, and those over 0.1 eV had the right sign in 96% of pairs. Ten phonon energies were 37% too low, largely as they leave out the ions beyond the cell.", "light": "Missed. All 16 energies were too low, by 0.45 eV on average (17%; DD-r²SCAN's missed by 12% and HISS's by 11%) and by up to 1.3 in ZnO, though changes over 0.2 eV within a host all had the right sign. Ten widths in GaN were within 11% on average, but their order was unreliable.", "cross_sections": "Missed badly. 30 of 44 got a value. The 16 that release under three times their relaxation energy were off by a median factor of 10, and by up to 10⁵. The other 14 were off by a median factor of about 6,000, and by up to 10¹⁰ or more, nearly all too low, as were all 7 at attractive centres.", "barriers": "Missed. The cross-sections' own had a value for only 11, which missed by 0.02 eV on average, or as much as their size. Of the 16 classical barriers on the curves, 8 were under 0.1 eV, and the rest were 0.12 to 2.3 eV. So a high barrier or a small cross-section here doesn't show that the real capture is slow."}, "known_error": "A random sample, of 69 levels of 25 defects, was repeated in HSE06 in a cell about twice as large, at one k-point. In gaps over 2 eV the levels moved by 0.3% of the gap on average, the relaxation energies by 1.5% of their mean and the barriers by 5% of theirs. In narrower gaps those were 1.3%, 7% and 27%, the last mostly in a few cases. Cross-sections typically moved under twofold, but at worst by over 10⁵ (in Ge). By the later, fuller set of those repeats, about one in nine distances between the minima, and one in seven Huang–Rhys factors, moved by 10% or more. Searching 26 crossings in all coordinates changed their barriers by about 20% of their mean, and lowered 5 by over 0.1 eV. In a small cell, VASP's HSE06 repeated 172 sums of the two relaxation energies to 0.3% of their mean in the wider gaps, and to 0.5% in the narrower. In one more it ended in another electronic state, and was 55% higher. A barrier that rests on an extended curve is rough. Searching 61 defects again, with three times the random moves, found a lower state at 7 of their 183 stable charges (4%).", "definitions": "Q is the mass-weighted distance along the straight line from the higher charge's minimum (x = 0) to the lower's (x = 1). A charge's relaxation energy is its energy at the other's structure above its own minimum. Its phonon energy is from the cell's curvature along Q about that minimum, and its Huang–Rhys factor counts the phonons in its relaxation. A barrier on the curves is the least classical energy at which the two states meet, with the carrier at its band's edge. Tunnelling or a crossing off the line can make a real activation energy far lower, and a repulsive centre's field adds to it. Marcus's is (released − λ)²/4λ, for the mean relaxation energy λ, where the two are within twofold. A capture is inverted if it releases more than the final charge's relaxation energy. Light's energies are vertical ones, between the level and that band's edge. They're given where they lie in the gap and both charges keep the carrier on the defect, and don't show that it glows. A width is at half height, for a Gaussian. It takes one vibration along the line for all those in the cell, and so is narrower than they would give wherever soft and stiff ones both take part. A cross-section is for direct capture by many phonons alone, into one final structure, and is the coefficient over √(3kT/m), with the density-of-states mass. It leaves out capture through excited or hydrogen-like states, other vibrations, Auger capture and light, so a real one can be far larger. The carrier is taken to be in its band, though many oxides trap holes by themselves. A host's atom between the sites, with an empty site beside it, has sometimes just swung aside by about 1 Å, with its bonds whole. A small v is a vacancy.", "notes_with_values_in_HSE06_unless_they_name_another_method": ["In this host HSE06 traps a hole with no defect, about 0.11 eV from its band's edge. So a defect binds one only by as much as its level is deeper than that.", "Some of these results are doubtful; see the notes after them."], "band_gap_eV": {"HSE06": 5.72, "DD-r²SCAN": 6.58, "HISS": 6.58, "r²SCAN": 4.59}, "level_above_valence_band_eV": {"HSE06": 5.04, "DD-r²SCAN": 5.42, "HISS": 5.53, "r²SCAN": 4.32}, "distance_between_the_minima_u½Å": {"HSE06": 4.03, "DD-r²SCAN": 4.07, "HISS": 4.16, "r²SCAN": 3.55}, "longest_move_of_an_atom_Å": {"HSE06": 0.31, "DD-r²SCAN": 0.31, "HISS": 0.31, "r²SCAN": 0.27}, "part_of_each_relaxation_energy_from_ions_beyond_the_cell_eV": 0.28, "states": [{"charge": -2, "net_spin_μB": 0, "structure_in_HSE06": "One N lies between the sites, with 1 Nb at 1.77 Å, 2 Hf at 2.19 to 2.26 Å and 6 O at 2.38 to 2.72 Å. One O lies between the sites, with 1 Nb at 2.10 Å, 3 Hf at 2.11 to 2.65 Å, 5 O at 2.37 to 2.66 Å and 1 N at 2.38 Å. One Nb lies 0.59 Å from a 7-fold site of Hf, with 1 N at 1.77 Å and 6 O at 2.04 to 2.63 Å. A 3-fold site of O is empty, 1.43 Å from the N, 1.01 Å from the O and 1.57 Å from the Nb.", "relaxation_energy_eV": {"HSE06": 1.09, "DD-r²SCAN": 1.13, "HISS": 1.17, "r²SCAN": 0.99}, "phonon_energy_meV": {"HSE06": 21, "DD-r²SCAN": 21, "HISS": 22, "r²SCAN": 22}, "Huang_Rhys_factor": {"HSE06": 41.0, "DD-r²SCAN": 43.0, "HISS": 44.0, "r²SCAN": 35.0}}, {"charge": -3, "net_spin_μB": 1, "structure_in_HSE06": "One N lies between the sites, with 1 Nb at 1.83 Å, 3 Hf at 2.12 to 2.93 Å and 5 O at 2.46 to 2.64 Å. One O lies between the sites, with 3 Hf at 2.12 to 2.32 Å, 1 Nb at 2.24 Å, 5 O at 2.34 to 2.73 Å and 1 N at 2.46 Å. One Nb lies 0.59 Å from a 7-fold site of Hf, with 1 N at 1.83 Å and 5 O at 2.10 to 2.42 Å. A 3-fold site of O is empty, 1.23 Å from the N, 1.28 Å from the O and 1.49 Å from the Nb.", "relaxation_is_a_rough_one_from_an_extended_curve_in": "r²SCAN", "relaxation_energy_eV": {"HSE06": 0.98, "DD-r²SCAN": 1.04, "HISS": 1.12, "r²SCAN": 0.84}, "phonon_energy_meV": {"HSE06": 21, "DD-r²SCAN": 22, "HISS": 22, "r²SCAN": 22}, "Huang_Rhys_factor": {"HSE06": 36.0, "DD-r²SCAN": 38.0, "HISS": 41.0, "r²SCAN": 29.0}}], "electron_capture": {"reaction": "Nb_Hf–N_i(-2) + e⁻ → Nb_Hf–N_i(-3)", "centre": "repulsive", "energy_released_eV": {"HSE06": 0.68, "DD-r²SCAN": 1.16, "HISS": 1.05, "r²SCAN": 0.26}, "barrier_on_the_curves_eV": {"HSE06": 0.03, "DD-r²SCAN": 0.0, "HISS": 0.0}, "Marcus's_barrier_eV": {"HSE06": 0.03, "DD-r²SCAN": 0.0, "HISS": 0.0, "r²SCAN": 0.12}, "emitted_light_eV": {"DD-r²SCAN": 0.12}, "absorbed_light_that_frees_the_carrier_eV": {"HSE06": 1.77, "DD-r²SCAN": 2.28, "HISS": 2.22, "r²SCAN": 1.25}, "doubts_on_the_cross_section": "With the coupling at Nb_Hf–N_i(-2) instead, HSE06 gives 1.1e-19 cm².", "direct_multiphonon_cross_section_at_300_K_cm²": {"HSE06": 2.7e-18, "DD-r²SCAN": 7e-18, "HISS": 7.2e-18, "r²SCAN": 6.2e-20}, "its_range_among_the_hybrids_in_decades": 0.4, "in_HSE06": {"coupling_eV_per_u½Å": 0.031, "coupling_taken_at": "Nb_Hf–N_i(-3)", "Sommerfeld_factor_at_300_K": 0.00016, "coefficient_at_300_K_cm³_per_s": 2.5e-11, "cross_section_cm²": {"150 K": 1.7e-19, "450 K": 9.2e-18}, "its_activation_energy_near_300_K_eV": 0.09}}, "hole_capture": {"reaction": "Nb_Hf–N_i(-3) + h⁺ → Nb_Hf–N_i(-2)", "centre": "attractive", "energy_released_eV": {"HSE06": 5.04, "DD-r²SCAN": 5.42, "HISS": 5.53, "r²SCAN": 4.32}, "barrier_on_the_curves_eV": {"HSE06": "over 2.5", "DD-r²SCAN": "over 2.5", "HISS": "over 2.5", "r²SCAN": "over 2.5"}, "Marcus's_barrier_eV": {"HSE06": "over 2.5", "DD-r²SCAN": "over 2.5", "HISS": "over 2.5", "r²SCAN": "over 2.5"}, "emitted_light_eV": {"HSE06": 3.95, "DD-r²SCAN": 4.3, "HISS": 4.36, "r²SCAN": 3.34}, "its_width_at_0_K_eV": {"HSE06": 0.46, "DD-r²SCAN": 0.47, "HISS": 0.47, "r²SCAN": 0.46}, "absorbed_light_that_frees_the_carrier_eV": {"DD-r²SCAN": 6.46}, "doubts_on_the_cross_section": "In HSE06 the capture releases over three times its relaxation energy, where one vibration gives far too little, and other routes usually take over. An attractive centre often captures much faster through its hydrogen-like states.", "direct_multiphonon_cross_section_at_300_K_cm²": {"HSE06": "under 1e-24", "DD-r²SCAN": "under 1e-24", "HISS": "under 1e-24", "r²SCAN": "under 1e-24"}, "in_HSE06": {"coupling_eV_per_u½Å": 0.046, "coupling_taken_at": "Nb_Hf–N_i(-2)", "Sommerfeld_factor_at_300_K": 45.0}}, "agreement_between_methods": {"the_level_lies": {"in the gap's upper half": "HSE06, DD-r²SCAN, HISS and r²SCAN"}, "the_lower_barrier_on_the_curves_is": {"the electron's": "HSE06, DD-r²SCAN, HISS and r²SCAN"}, "the_electron's_capture_is": {"not inverted": "HSE06, HISS and r²SCAN", "inverted": "DD-r²SCAN"}, "the_hole's_capture_is": {"inverted": "HSE06, DD-r²SCAN, HISS and r²SCAN"}, "range_of_λ_among_the_hybrids_as_percent_of_its_mean": 10}, "atoms_in_HSE06": {"orbital_that_takes_the_carrier": "By Löwdin's projections at x = 0.5 and one k-point, which can make like atoms differ, it has 69% on Nb1 (mostly d), and 1% on the half of the atoms that is furthest from the defect.", "bonds_and_near_distances_that_change_most_Å_from_-2_to_-3": ["Hf2–N1 3.266 → 2.929", "Hf4–O1 2.650 → 2.317", "O8–Nb1 2.465 → 2.795", "Hf5–N1 3.220 → 2.997", "O9–Nb1 2.625 → 2.419", "Hf4–O10 2.219 → 2.361"], "columns": "atom | place at x = 0, in Å from the defect's middle | move to x = 1, in Å | moments at x = 0 and 1, in μB | Bader charges likewise", "nearest_atoms": ["N1 | 0.65 0.37 -0.99 | 0.13 -0.02 0.28 | 0.00 -0.01 | -1.37 -1.49", "O1 | -0.07 -0.89 0.90 | 0.01 -0.24 0.16 | 0.00 0.04 | -1.32 -1.35", "Nb1 | -0.90 0.69 -0.19 | -0.01 -0.09 0.13 | 0.00 0.75 | 2.64 2.29", "Hf1 | 1.36 -1.63 -0.47 | -0.01 -0.04 0.04 | 0.00 0.01 | 2.72 2.69", "O2 | -0.38 2.63 -0.61 | -0.02 -0.01 -0.06 | 0.00 0.02 | -1.31 -1.33", "O3 | -1.99 -0.63 -1.39 | -0.04 0.02 -0.05 | 0.00 0.03 | -1.39 -1.41", "O4 | -0.59 1.52 1.72 | 0.03 0.06 0.05 | 0.00 0.03 | -1.34 -1.34", "Hf2 | 1.03 0.39 2.25 | 0.01 0.00 -0.05 | 0.00 0.02 | 2.75 2.72", "Hf3 | 1.81 0.45 -2.94 | 0.00 -0.02 0.06 | 0.00 0.00 | 2.74 2.74", "O5 | -0.24 -0.82 3.26 | -0.03 0.14 0.08 | 0.00 0.00 | -1.34 -1.34", "O6 | 0.89 -1.37 -2.61 | -0.04 0.04 0.08 | 0.00 0.00 | -1.34 -1.35", "O7 | 2.56 -0.61 1.21 | 0.05 -0.02 0.02 | 0.00 0.00 | -1.41 -1.41", "O8 | -2.50 1.90 -1.64 | -0.17 0.11 -0.09 | 0.00 0.02 | -1.40 -1.40", "O9 | -2.61 -0.68 1.24 | 0.05 0.05 -0.05 | 0.00 0.00 | -1.38 -1.39", "Hf4 | -1.75 -2.04 2.60 | 0.12 0.06 -0.06 | 0.00 0.00 | 2.78 2.77", "Hf5 | 3.67 0.89 0.00 | -0.03 -0.01 0.00 | 0.00 0.00 | 2.77 2.77", "O10 | -3.36 -3.21 3.57 | 0.01 0.01 0.00 | 0.00 0.00 | -1.41 -1.42"]}, "curves_in_HSE06": {"columns": "x | Q in u½Å | the cell's energy in eV above its own minimum, of Nb_Hf–N_i(-2) | of Nb_Hf–N_i(-3). Brackets mark a point that the curve leaves out, as one charge's electrons are changing their state there or before it, and a dash one that wasn't obtained.", "points": ["-1.49 | -5.99 | 2.644 | –", "-1.14 | -4.62 | 1.436 | –", "-0.79 | -3.19 | 0.630 | –", "-0.41 | -1.65 | 0.157 | (1.242)", "0.00 | 0.00 | 0.000 | 0.695", "0.25 | 1.01 | 0.053 | 0.418", "0.50 | 2.02 | 0.206 | 0.199", "0.75 | 3.03 | 0.455 | 0.053", "1.00 | 4.03 | 0.803 | 0.000", "1.41 | 5.70 | 1.614 | 0.166", "1.77 | 7.16 | 2.606 | 0.629", "2.12 | 8.57 | 3.890 | 1.434", "2.46 | 9.93 | 5.528 | 2.641"]}, "host_crystal": {"primitive_cell_Å": ["5.1136 0.0000 -0.0068", "0.0000 5.1816 0.0000", "-0.8647 0.0000 5.2237"], "supercell_matrix": [[-1, 2, -1], [1, 2, 1], [2, -1, -1]], "nearest_image_Å": 12.4, "means_over_directions_in_r²SCAN": {"optical_permittivity": 4.55, "static_permittivity": 17.6, "mean_longitudinal_optical_phonon_meV": 83}, "masses_of_one_band_and_valley_in_HSE06": {"electron": {"density_of_states": 1.6, "harmonic_mean": 1.3}, "hole": {"density_of_states": 3.1, "harmonic_mean": 2.7}}}, "notes_on_the_results": {"notes_with_values_in_HSE06_unless_they_name_another_method": ["The search for starts, in HSE06 or r²SCAN, met a state a little under its own lowest Nb_Hf–N_i(-2), at this charge or another, in which the host had rearranged further or another defect had formed. That state wasn't taken as a start.", "This Nb_Hf–N_i(-3) lies 0.29 eV above the lowest that was found at that charge, and so is metastable. The level between the two charges' lowest states is at 4.74 eV from the valence band's edge.", "The search for starts, in HSE06 or r²SCAN, met a state well under its own lowest Nb_Hf–N_i(-3), at this charge or another, in which the host had rearranged further or another defect had formed. That state wasn't taken as a start."]}, "run_times": ["HSE06 relaxation and search for lower electronic states in our DFT code, 4 runs (145 atoms): 33 to 51 s each on one H100.", "HSE06 in our DFT code: both charges' relaxations, the points of both curves, and the searches for lower electronic states (145 atoms): 237 s on one H100.", "HSE06 relaxation of the perfect supercell, and band edges in the primitive cell, in our DFT code (144 atoms): 19 s on one H200.", "HSE06 electron–phonon couplings with the band edges in our DFT code (145 atoms): 174 s on one H100.", "DD-r²SCAN in our DFT code: both charges' relaxations, the points of both curves, and the searches for lower electronic states (145 atoms): 334 s on one H100.", "DD-r²SCAN relaxation of the perfect supercell, and band edges in the primitive cell, in our DFT code (144 atoms): 17 s on one H200.", "HISS in our DFT code: both charges' relaxations, the points of both curves, and the searches for lower electronic states (145 atoms): 330 s on one H100.", "HISS relaxation of the perfect supercell, and band edges in the primitive cell, in our DFT code (144 atoms): 49 s on one H200.", "r²SCAN in our DFT code: both charges' relaxations, the points of both curves, and the searches for lower electronic states (145 atoms): 1,086 s on 32 vCPUs (Intel Xeon 6975P-C).", "r²SCAN relaxation of the perfect supercell, and band edges in the primitive cell, in our DFT code (144 atoms): 20 s on 32 vCPUs (AMD EPYC)."]}